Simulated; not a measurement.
{"formula": "TaV2", "space_group": "P6_3/mmc", "property": "electric field gradients and quadrupole couplings", "method": {"name": "r²SCAN", "program": "dft", "known_error": "In our tests on 74 crystals, 83 quadrupole couplings of various elements lay typically 10% from the measured ones, and within 25% four times in five, though small ones can be far off."}, "notes": ["The gradients are for atoms at rest. Vzz is the tensor's principal value of largest size. A coupling is the size of eQVzz/h, for the isotope's tabulated quadrupole moment Q (Stone, IAEA, INDC(NDS)-0833, 2021). A site's number counts its element's sites in the structure's order.", "Spin–orbit coupling is left out, which can move the gradients at and beside Ta. In our tests it moved some heavy elements' by next to nothing, and Bi's in Bi₂Se₃ by over half."], "caution": "Some of these results are doubtful; see the notes after them.", "structure": {"cell": {"a": 5.067, "c": 8.046}, "sites": [["Ta", "4f", "1/3", "2/3", 0.0619], ["V", "2a", 0, 0, 0], ["V", "6h", 0.8302, 0.6604, 0.25]], "relaxed_in": "r²SCAN", "starting_structure": "a calculated one from the Open Quantum Materials Database"}, "values": {"sites": {"Ta": {"Vzz_1e21_V_per_m2": 4.41, "asymmetry": 0.0, "isotope": "181Ta", "quadrupole_coupling_size_MHz": 338, "highest_NQR_line_MHz": 72.5}, "V1": {"Vzz_1e21_V_per_m2": 6.76, "asymmetry": 0.0, "Vzz_axis": "along c", "isotope": "51V", "quadrupole_coupling_size_MHz": 8.5, "highest_NQR_line_MHz": 1.82}, "V2": {"Vzz_1e21_V_per_m2": -2.93, "asymmetry": 0.69, "Vzz_axis": "at right angles to c", "isotope": "51V", "quadrupole_coupling_size_MHz": 3.68, "highest_NQR_line_MHz": 0.75}}}, "ground_state": {"method": "r²SCAN", "program": "dft", "energy_above_hull_meV_per_atom": 0, "magnetic_order": "none"}, "notes_on_the_results": {"notes": ["By Löwdin's projections, V1's d orbitals hold 4.05 electrons, and dxy + dx²−y² − (dxz + dyz)/2 − dz² is −0.25, with z along the axis of Vzz; V2's d orbitals hold 4.02 electrons, and dxy + dx²−y² − (dxz + dyz)/2 − dz² is +0.05, with z along the axis of Vzz. These counts move charge from anions to cations, so they compare only between sites with like neighbours, and to about 0.03 electron. A positive imbalance makes Vzz more positive, but uneven p orbitals, which aren't counted, often outweigh it.", "At Ta, a coarser mesh of k-points may change the gradient by up to a quarter, or by 0.04 × 10²¹ V/m² where it is small."]}, "run_times": {"this_property": ["r²SCAN single point with electric field gradients (12 atoms, 1,352 k-points): 12 s on 16 vCPUs (Intel Xeon).", "r²SCAN single point with electric field gradients (12 atoms, 600 k-points): 18 s on 4 vCPUs (AMD EPYC).", "r²SCAN single point (12 atoms, 600 k-points): 23 s on 4 vCPUs (AMD EPYC).", "Together these used 5.9 vCPU-minutes."]}}